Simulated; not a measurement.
{"formula": "SrTiO3", "space_group": "P4mm", "property": "point defect", "of": {"defect": "interstitial Ti"}, "method": {"name": "r²SCAN supercell at one k-point, searched from several starting structures in PBEsol, relaxed in VASP, given its energies by single points in our DFT code, corrected for its size, and set against HSE06's band edges", "program": "VASP 6.6.1 for the supercells' structures, with our DFT code for their energies, our DFT code for the band edges and the permittivity, and pydefect 0.10.1 for the correction", "known_error": "This sort of defect wasn't checked systematically, but donors' levels deeper than 0.1 eV were 0.4 eV from measured ones on average, and anion vacancies' 0.6 eV; formation energies were 0.5 eV off for Schottky and Frenkel pairs, nearly all in halides, and a like calculation of neutral oxygen vacancies was 0.8 eV off. All those tests but the oxygen vacancies' had VASP's energies for the supercells, and not our DFT code's. The cells weren't relaxed again in our DFT code, which would usually change the energies only slightly. A capture's relaxation and emission peak are more sensitive to that."}, "notes": ["Where Ti has a partly filled d or f shell, its levels are less sure, since r²SCAN misplaces such a shell.", "Only its likeliest places were calculated, so a lower one may have been missed. Only the nearest neighbours are listed, so longer bonds may be left out. In such a compound of Ti, HSE06's gap may be too wide as well as too narrow, and the levels' depths err with it. The edges' error also passes into the formation energies of charged states, and of those with a shallow or localised carrier.", "The remaining notes are on the crystal's structure and ground state.", "The gap in r²SCAN is typically 20 to 30% too narrow, by our tests."], "caution": "Some of these results are doubtful; see the notes after them.", "values": {"host_band_gap_eV": 3.36, "stable_charges": [4, 3, 2], "further_charges_may_be_stable": true, "transition_levels": [{"charges": "+4/+3", "above_valence_band_eV": 2.63, "below_conduction_band_eV": 0.73, "kind": "electron localised at the defect"}, {"charges": "+3/+2", "above_valence_band_eV": null, "below_conduction_band_eV": null}], "formation_energy_with_fermi_level_at_valence_band_top_eV": {"+4": -8.42, "+3": -5.79, "+2": null}, "formation_energy_with_fermi_level_in_mid_gap_eV": -1.71, "growth_for_these_energies": {"favours_the_defect": "most", "chemical_potentials_from_elements_at_0_K_eV": {"Ti": -0.28}, "in_equilibrium_with": ["solid Sr₄Ti₃O₁₀ from the Materials Project", "solid Ti₂O from the Materials Project"]}, "opposite_growth": {"chemical_potentials_from_elements_at_0_K_eV": {"Ti": -8.85}, "in_equilibrium_with": ["O₂ gas at 1000 K and 1 bar", "solid Sr₄Ti₃O₁₀ from the Materials Project"], "adds_to_formation_energy_eV": 8.58}, "unpaired_electrons": {"+4": 0, "+3": 1}, "capture_of_a_carrier": {"charge_before": 3, "captures": "hole", "zero_phonon_line_eV": 2.63, "relaxation_energy_eV": 0.63, "mean_phonon_energy_meV": 63, "huang_rhys_factor": 10.0, "classical_barrier_to_nonradiative_capture_eV": 1.6, "emission_peak_if_radiative_eV": 2.0, "emission_width_at_300_K_eV": 0.51}}, "structure": {"cell": {"a": 3.904, "c": 3.922}, "sites": [["Sr", "1a", 0, 0, 0], ["Ti", "1b", 0.5, 0.5, 0.4965], ["O", "1b", 0.5, 0.5, 0.0161], ["O", "2c", 0.5, 0, 0.516]], "relaxed_in": "r²SCAN", "starting_structure": "a calculated one from the Open Quantum Materials Database"}, "ground_state": {"method": "r²SCAN", "program": "our DFT code", "energy_above_hull_meV_per_atom": 0, "magnetic_order": "none"}, "notes_on_the_results": {"notes": ["By its imaginary polar vibration the perfect crystal would distort at 0 K, and these numbers are for the undistorted form.", "Charges from +4 to +2 were calculated, in a supercell of 60 atoms whose images lie 9.6 Å apart. There, at one mean-value k-point, away from Γ, VASP relaxed eight defect structures with PBEsol, and then, with r²SCAN, the best at each charge that the defect held. A relaxation stops, often at its first step in the second functional, once it is predicted to gain under 4 meV more in the first or 8 meV in the second, and that gain is counted. One that runs out of steps may have up to 50 meV left. The size correction (after Kumagai and Oba) uses a static permittivity taken as 109 to over 200 by axis. In our DFT code's perturbation theory with r²SCAN a polar vibration is imaginary, at 51i cm⁻¹, so the crystal has no static permittivity of its own, and that vibration is taken as real and very soft.", "Aligned by the mean electrostatic potential, HSE06's valence-band top lies 0.70 eV below r²SCAN's, and its conduction-band bottom 0.41 eV above r²SCAN's, whose gap is 2.25 eV with the supercell's settings. Unless it is said below, a deep level stays put while those edges move, so its depth changes by that edge's shift.", "The formation energies and levels are from single points in our DFT code with r²SCAN, at the same k-point, on the structures that VASP relaxed: the perfect cell's and the defect's at charges of +4, +3 and +2, and also as the trapped electron distorts it. The elements' energies are our DFT code's too, as the chemical potentials are. The structures, the spins, the orbitals that decide which states count, the band masses and the relaxation that follows a capture are VASP's. So are r²SCAN's own gap and band edges above.", "At the level (+4/+3) the electron is localised on a single Ti (one with 5 O neighbours). Its energy is taken from the orbital that it fills, in the distorted cell with that orbital empty, since r²SCAN would spread it out, and moves with the conduction-band bottom from r²SCAN to HSE06. The level (+3/+2) isn't given: a further electron may well be held like the one before it, but this method can't show how deeply. It isn't known whether the defect can turn negative.", "At a charge of +4, it has 5 O at 1.81 to 2.02 Å, and one O atom has moved 0.9 Å towards it. At a charge of +3 the defect has the localised electron. 74% of its orbital is on one Ti, with 7% on one Sr nearby. The Ti's 5 bonds to O, of 1.81 to 2.02 Å, change by between −0.02 and +0.21 Å.", "At a charge of +2 it or the atoms near it can rearrange, but the best such structure that was found misses being stable by 0.58 eV where it comes nearest: it has 4 O at 1.92 Å.", "From its element at 0 K, whatever else that would form, it costs 0.28 eV less.", "At a charge of +3 the defect can capture a hole from the valence-band top, which frees 2.63 eV. The atoms then move, by 2.2 amu^½ Å in mass-weighted distance, and give 0.63 eV to phonons, so the emission peaks at 2.00 eV. Of that relaxation, 0.12 eV is the correction for the cell's size, mostly for the ions' polarisation beyond it. The motion and its forces are only those within the cell. By the forces that set off that motion, the phonons' mean energy is 63 meV, and so the Huang–Rhys factor is 10. That makes the band 0.47 eV wide at half its height in the cold, and 0.51 eV at 300 K. The two states' parabolas cross 1.6 eV up, which is the classical barrier to capture without light. Any error in HSE06's gap passes into these energies. Stiff modes rule the phonons' mean energy, so the Huang–Rhys factor is a lower bound. In our tests in GaN, this method's emission peaks were 0.15 to 0.9 eV too low.", "These further numbers aren't settled. By r²SCAN's own states, at +4, +3 and +2, without the trapped one, (+3/+2) lies 0.31 eV inside the conduction band.", "Whether a charge more negative than +2 is stable isn't known, since that turns on an energy that this method can't give.", "These numbers aren't settled, and are only for information. With the Fermi level at the valence-band top, the formation energy came out at −2.44 eV or less at a charge of +2, 0.91 eV or less at +1 and 4.27 eV or less at 0. A bound isn't a run's energy, but that of the next charge with a weakly bound carrier added.", "O₂ is taken as no richer than at 1000 K and 1 bar, and all else is at 0 K. With the Fermi level less than 2.10 eV above the valence-band top its energy is below zero, so it would form until it had pushed the Fermi level back."]}, "run_times": {"this_property": ["Our DFT code, r²SCAN single point, 7 runs: from 5 s (5 atoms, 128 k-points) to 2.1 min (61 atoms, 1 k-point, spin-polarised, charged cell) on 4 vCPUs, summing to 6.1 min.", "Our DFT code, HSE06 single point with band energies (5 atoms, 128 k-points, bands at 2 k-points): 11 s on 16 vCPUs (AMD EPYC).", "Our DFT code, r²SCAN single point with band energies, 2 runs (5 atoms, 384 k-points): 6 s (bands at 4 k-points) and 23 s (bands at 22 k-points) on 4 vCPUs.", "Our DFT code, r²SCAN DFPT Γ-point phonons, permittivity and Born charges with their ground state (5 atoms, 250 k-points, further k-points of its own for the field's response): 21 s on 4 vCPUs (AMD EPYC).", "pydefect, finite-size charge corrections, 18 runs: 2 to 5 s each on 4 vCPUs (AMD EPYC), summing to 58 s.", "Its runs, timed or not, include those on the perfect crystal, and any on an element, but not those behind its hull of competing phases."]}}